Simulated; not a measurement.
{"formula": "LuTiO3", "space_group": "Pnma", "property": "surface energy and band edges", "of": {"face": "(0 1 0)", "termination": "half a plane of Ti, with O at 0.48 Å beneath it as cut"}, "method": {"name": "r²SCAN+U (U = 1.4 eV on Ti) on a slab", "program": "dft"}, "notes": ["The cut leaves half of one plane on each side, and a face that ends in a whole plane can have very different values.", "The cut breaks 20.2 Ti–O (2.01 to 2.09 Å) and 13.4 Lu–O (2.70 Å) bonds per nm², for the two new faces together.", "In the slab, the orbitals that have a U started from the crystal's own filling. The free atoms were slightly shaken. The outer ions' other fillings weren't searched, and one may lie lower.", "The slab is bare and stoichiometric. A learned potential (PET-OMat) chose its cut and starting positions, from which r²SCAN+U relaxed it.", "The remaining notes are on the crystal's structure and ground state.", "r²SCAN+U can choose the wrong magnetic order, or give one to a crystal that really has none.", "A U can give moments to a compound with one d electron that really has none, as it does the metal SrVO₃, and VO₂, whose ions really pair."], "caution": "Some of these results are doubtful; see the notes after them.", "structure": {"cell": {"a": 5.66, "b": 7.578, "c": 5.261}, "sites": [["Lu", "4c", 0.0759, 0.25, 0.4753], ["Ti", "4a", 0, 0, 0], ["O", "4c", 0.4475, 0.25, 0.6358], ["O", "8d", 0.1865, 0.5633, 0.6878]], "relaxed_in": "r²SCAN+U (U = 1.4 eV on Ti)", "starting_structure": "a calculated one from the Open Quantum Materials Database", "slab": {"atoms": 80, "thickness_A": 15.2, "surface_cell": {"a": 5.66, "b": 10.52, "gamma": 90.0}}}, "values": {"surface_energy_J_per_m2": null, "ionisation_energy_eV": null, "electron_affinity_eV": null}, "ground_state": {"method": "r²SCAN+U", "program": "dft", "energy_above_hull_meV_per_atom": 0, "magnetic_order": "ferromagnetic"}, "notes_on_the_results": {"notes": ["Those differ slightly, which adds to the error of any difference between the runs, and can by itself fail a check.", "The slab, or the cell that it's set against, may not have kept the crystal's state of spins and orbitals. So its figures are unreliable, and none is given as a value."], "on_the_method": {"known_error": "None applies, since it gives no value."}}, "run_times": {"this_property": ["The learned potential PET-OMat, first guess at the structure, which DFT may not use (20 atoms): 18 s on 4 vCPUs (Intel Xeon).", "The learned potential PET-OMat, screening and relaxations of candidate slabs, 5 runs: from 71 s (at most 96 atoms, 1 face) to 2.8 min (at most 96 atoms, 11 faces) on 16 vCPUs, summing to 9.1 min.", "r²SCAN+U relaxation in a fixed cell, 7 runs (spin-polarised): from 39 s (20 atoms, 60 k-points, 5 steps) to 5.5 min (80 atoms, 6 k-points, cell with vacuum, 10 steps) on 16 vCPUs (AMD EPYC), summing to 17 min.", "r²SCAN+U single point, 3 runs (20 atoms, spin-polarised): from 19 s (60 k-points) to 29 s (4×4×4 k-mesh) on 4 vCPUs (AMD EPYC), summing to 73 s.", "r²SCAN+U single point, 9 runs (spin-polarised): from 17 s (20 atoms, 140 k-points) to 16 min (60 atoms, 110 k-points, cell with vacuum) on 16 vCPUs (AMD EPYC), summing to 22 min.", "r²SCAN+U single point with band energies (60 atoms, 12 k-points, bands at 29 k-points, spin-polarised, cell with vacuum): 3.5 min on 16 vCPUs (AMD EPYC).", "r²SCAN+U single point with band energies (20 atoms, 32 k-points, bands at 1 k-point, spin-polarised): 18 s on 4 vCPUs (AMD EPYC).", "HSE06 single point with band energies (20 atoms, 32 k-points, bands at 2 k-points, spin-polarised): 89 s on 16 vCPUs (Intel Xeon).", "HSE06 single point (40 atoms, 6 k-points, spin-polarised, cell with vacuum): 60 min on 16 vCPUs (AMD EPYC).", "r²SCAN+U single point (60 atoms, 16 k-points, spin-polarised, cell with vacuum): 46 min on 16 vCPUs (AMD EPYC).", "Together these used 42 vCPU-hours.", "These runs were for 4 cuts of its faces together."]}}